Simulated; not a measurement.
{"material": "amorphous Ta₂O₅", "defect": "S in place of Ta", "method": "These results are calculated by density functional theory, in the hybrid HSE06 unless a key names another functional. The film is modelled by 6 periodic cells, with no surface, which were chosen from 8 for a low energy and a wide gap. First the learned potential PET-MAD-S 1.6 quenched them from the melt at about 70 K/ps, with springs to keep hot anions from pairing. r²SCAN then aged each by keeping whichever of over 100 local disturbances lowered it, and r²SCAN+rVV10 relaxed it to zero stress. Plain r²SCAN then relaxed its atoms once more. Each site is a random Ta atom of a cell. The film only relaxes about the defect, and isn't melted or annealed with it, so an impurity that was there during growth may be bonded otherwise. Our plane-wave PAW DFT code relaxed each charge at fixed volume and spin, first in r²SCAN (500 eV) from distorted starts and from the neighbouring charges' structures, and then in HSE06 (450 eV) from the best of those, at Γ. Spin–orbit coupling and zero-point motion are left out. Charged cells have Kumagai and Oba's correction, and vertical levels that of Gake et al., both in our own code, with the film's dielectric constants from perturbation theory in r²SCAN, at Γ in one to three of its cells.", "known_error": "In our tests, mostly on vacancies, H and main-group guests in oxides and nitrides, a site's thermodynamic level in HSE06 moved by 0.05 eV in VASP at the same structures (root mean square), by 0.2 in a cell four times as large, and by 0.2 with 60% more starts, which moved a mean of six sites by 0.1. Most hardly moved, and a few by 1 eV or more. Those starts moved HSE06's vertical levels by 0.4 eV, and formation energies in both HSE06 and r²SCAN by 0.2, apart from two sites in Si₃N₄. Where we compared them, HSE06's gaps of such cells lay from about 1.5 eV under measured ones (SiO₂ and AlN) to about 1 over (Nb₂O₅), so whether a level near an edge is in a real film's gap isn't settled.", "check_against_measurements": "In HSE06, eleven vertical levels in amorphous oxides were 0.9 eV from measured absorption, photoemission and detrapping energies (root mean square), which misses our bar of 0.6, though an absorption also has the attraction that these leave out. The error in a change was 1.2 eV, against 2.1 for predicting none. HSE06's thermodynamic levels in two silicate glasses failed against redox potentials in melts: under 80% of pairs were in order, and changes were worse than predicting none. A melt compensates each charge and these cells don't, and the errors follow the defect's charge, by about 1 eV for each unit.", "definitions": "A level is the Fermi level at which two relaxed charges are equal in energy, whatever barrier lies between them. A vertical level keeps the atoms of its first charge, and has no attraction between electron and hole. Each method's edges are its own highest filled and lowest empty levels of the same cell with nothing added. They can be tail states, and they and the film's own traps can lie on the miscoordinated atoms that a fast quench leaves. U is the level at which a charge gains an electron less that at which it loses one. It is given only at sites where every carrier is on or beside the defect, and the spin on the S changes in both steps with no bond between anions made or broken, so its mean needn't be the difference of the mean levels. A carrier counts as spread if under about half of it lies in a sphere of 15 atoms' volume. So small a cell can't hold a shallow, hydrogen-like state. A state with no unpaired electron is spin-restricted. Each method has its own state of each charge, which is the lowest that it found, except that one with a spread carrier has to be 0.7 eV lower to count, and one with a carrier trapped elsewhere 0.5 eV. Charges that weren't tried can be lower, as the film itself can trap further carriers. A bond is any contact within 0.45 Å of the covalent radii's sum that no third atom bridges at over 80°. Formation energies have the Fermi level at the method's own valence edge, and exchange atoms with orthorhombic S₈ and bcc Ta. They leave out what the glass itself gained, where undoing the defect shows a gain. If the S held all the change, its formal valence would be the charge plus 5. An atom's spin or share is that in its Voronoi cell.", "charges_tried": ["+1", "0", "−1"], "site": "6 of 6", "place_angstrom": [8.82, 1.89, 7.7], "bonds_of_the_Ta_that_was_there_in_r2scan": "O at 1.78, O at 1.84, O at 1.98, O at 2.04, O at 2.14 Å", "the_host_cells_atoms_by_number_of_bonds_in_r2scan": {"O": {"2": 54, "3": 21}, "Ta": {"4": 1, "5": 9, "6": 18, "7": 2}}, "structure_before_relaxing_made_from_the_r2scan_host": {"lattice_angstrom": [[11.771, -0.259, -0.158], [-0.258, 11.714, 0.072], [-0.147, 0.063, 10.835]], "positions_angstrom": {"O1": [6.88, 5.65, 2.78], "O2": [3.8, 0.93, 8.19], "O3": [10.75, 1.14, 3.87], "O4": [6.19, 8.53, 7.12], "O5": [8.62, 11.17, 3.33], "O6": [0.07, 5.25, 7.31], "O7": [11.25, 5.93, 4.68], "O8": [5.7, 2.17, 9.89], "O9": [7.59, 6.25, 7.73], "O10": [4.79, 5.9, 7.98], "O11": [0.36, 3.97, 9.86], "O12": [8.88, 4.71, 0.42], "O13": [8.34, 9.63, 6.53], "O14": [4.68, 4.22, 3.54], "O15": [10.03, 8.7, 3.91], "O16": [6.92, 3.32, 1.42], "O17": [3.72, 3.0, 0.75], "O18": [0.02, 7.33, 10.18], "O19": [7.99, 8.76, 2.0], "O20": [2.47, 4.02, 6.28], "O21": [2.38, 10.32, 9.46], "O22": [5.54, 10.63, 3.24], "O23": [1.29, 1.76, 7.26], "O24": [2.24, 11.01, 6.67], "O25": [1.93, 5.25, 3.95], "O26": [4.18, 1.75, 5.39], "O27": [5.2, 10.63, 8.81], "O28": [0.22, 9.36, 5.98], "O29": [8.71, 3.28, 3.51], "O30": [5.91, 9.42, 0.52], "O31": [2.63, 3.12, 8.89], "O32": [11.24, 0.87, 9.79], "O33": [4.19, 6.58, 5.5], "O34": [7.0, 7.18, 4.82], "O35": [10.67, 11.43, 1.7], "O36": [6.95, 1.12, 4.34], "O37": [3.32, 9.97, 1.47], "O38": [2.08, 2.46, 3.25], "O39": [4.24, 0.28, 0.14], "O40": [1.94, 1.11, 10.06], "O41": [7.75, 3.27, 7.35], "O42": [1.88, 0.48, 1.67], "O43": [-0.07, 3.37, 5.35], "O44": [5.27, 11.01, 6.23], "O45": [9.28, 1.61, 5.73], "O46": [8.77, 1.92, 9.84], "O47": [9.37, 9.86, 0.3], "O48": [9.12, 7.62, 10.1], "O49": [10.74, 8.2, 1.55], "O50": [4.25, 6.86, 3.08], "O51": [7.81, 0.35, 7.66], "O52": [9.7, 5.87, 2.59], "O53": [6.9, 6.97, 10.6], "O54": [10.74, 9.3, 8.57], "O55": [1.86, 6.74, 6.01], "O56": [1.03, 7.52, 3.08], "O57": [8.87, 1.57, 1.63], "O58": [0.51, 10.06, 0.28], "O59": [6.21, 4.84, 5.71], "O60": [0.43, 10.75, 3.52], "O61": [9.99, 5.4, 8.98], "O62": [2.64, 8.86, 4.65], "O63": [4.86, 3.24, 7.58], "O64": [4.79, 1.31, 2.74], "O65": [1.16, 0.84, 4.98], "O66": [9.68, 7.58, 6.49], "O67": [11.65, 2.16, 1.5], "O68": [6.76, 0.35, 0.83], "O69": [10.55, 11.29, 6.5], "O70": [6.91, 4.48, 9.39], "O71": [3.49, 8.67, 7.61], "O72": [2.02, 6.32, 8.67], "O73": [3.15, 11.3, 4.21], "O74": [10.78, 2.15, 7.67], "O75": [7.52, 9.66, 9.23], "Ta76": [7.51, 8.73, 10.9], "Ta77": [8.28, 4.61, 2.24], "Ta78": [7.33, 2.0, 0.21], "Ta79": [5.55, 5.86, 4.2], "Ta80": [9.51, 9.79, 2.37], "Ta81": [6.67, 10.31, 7.66], "Ta82": [0.74, 2.27, 9.05], "Ta83": [7.74, 7.66, 6.42], "Ta84": [3.79, 2.84, 2.63], "Ta85": [1.61, 10.39, 4.97], "Ta86": [8.26, 5.8, 9.72], "Ta87": [5.14, 0.19, 4.53], "Ta88": [2.67, 7.04, 4.08], "Ta89": [10.46, 1.18, 0.57], "Ta90": [0.7, 1.01, 3.05], "Ta91": [11.39, 1.3, 5.82], "Ta92": [3.27, 2.45, 6.86], "Ta93": [0.82, 4.99, 5.5], "Ta94": [3.26, 6.86, 7.36], "Ta95": [0.15, 5.69, 9.08], "Ta96": [8.71, 1.35, 3.82], "Ta97": [3.45, 10.6, 8.03], "Ta98": [10.39, 9.36, 6.75], "Ta99": [3.81, 2.0, 9.96], "Ta100": [5.1, 10.8, 1.44], "Ta101": [10.8, 8.6, 10.43], "Ta102": [10.94, 7.14, 3.25], "Ta103": [6.14, 4.61, 7.6], "Ta104": [2.13, 10.98, 0.42], "S105": [8.82, 1.89, 7.7]}}, "gap_in_hse06_ev": 4.88, "gap_in_r2scan_ev": 3.79, "levels": [{"charges": "+1/0", "above_valence_edge_in_hse06_ev": 4.09, "below_conduction_edge_in_hse06_ev": 0.79, "above_valence_edge_in_r2scan_ev": 3.04}, {"charges": "0/−1", "above_valence_edge_in_hse06_ev": 1.48, "below_conduction_edge_in_hse06_ev": 3.4, "above_valence_edge_in_r2scan_ev": 0.81}, {"charges": "+1/−1", "above_valence_edge_in_hse06_ev": 2.78, "below_conduction_edge_in_hse06_ev": 2.09, "above_valence_edge_in_r2scan_ev": 1.93}], "vertical_levels": [{"from_charge": "0", "to_charge": "+1", "above_valence_edge_in_hse06_ev": -0.18, "below_conduction_edge_in_hse06_ev": 5.06, "notes_on_hse06": ["Here it lies within the valence band."]}, {"from_charge": "0", "to_charge": "−1", "above_valence_edge_in_hse06_ev": 3.25, "below_conduction_edge_in_hse06_ev": 1.63}, {"from_charge": "−1", "to_charge": "0", "above_valence_edge_in_hse06_ev": 0.14, "below_conduction_edge_in_hse06_ev": 4.74}], "u_by_charge_in_hse06_ev": {"0": -2.62}, "gained_by_the_glass_itself_in_hse06_ev": 0.01, "states_in_hse06": [{"charge": "+1", "unpaired_electrons": 0, "lowest_of_the_charges_tried_at_fermi_levels": "below 2.78 eV", "formation_energy_in_r2scan_ev": 4.59, "correction_included_in_hse06_ev": -0.14, "bonds_of_the_added_S": "O at 1.43, O at 1.46, O at 1.47, O at 1.52 Å", "unpaired_electrons_tried_in_either_method": [0], "starts": {"HSE06": 1, "r²SCAN": 8}, "largest_force_ev_per_angstrom": 0.034, "relaxed_positions_of_atoms_that_moved_over_0.15_angstrom": {"O2": [3.7, 0.93, 8.31], "O4": [6.26, 8.71, 7.1], "O5": [8.53, 11.02, 3.48], "O9": [7.58, 6.32, 7.54], "O12": [8.78, 5.1, 0.35], "O16": [7.19, 3.31, 1.27], "O18": [0.23, 7.3, 10.3], "O19": [8.0, 8.74, 1.75], "O21": [2.39, 10.25, 9.59], "O23": [0.97, 1.89, 7.45], "O26": [4.14, 1.69, 5.54], "O27": [5.23, 10.75, 8.57], "O29": [8.88, 3.23, 3.31], "O30": [5.86, 9.33, 0.37], "O32": [11.17, 0.76, 9.57], "O35": [10.69, 11.19, 1.97], "O36": [6.9, 1.3, 4.02], "O38": [1.81, 2.55, 3.18], "O40": [1.92, 1.11, 10.26], "O41": [7.76, 3.01, 6.97], "O42": [2.02, 0.4, 1.86], "O43": [-0.26, 3.42, 5.45], "O44": [5.69, 11.25, 6.02], "O45": [9.09, 1.54, 5.57], "O46": [8.75, 1.58, 10.06], "O47": [9.27, 10.33, 0.36], "O48": [9.18, 7.87, 10.11], "O51": [8.0, 0.69, 7.53], "O52": [9.88, 5.79, 2.5], "O53": [6.9, 7.23, 10.1], "O57": [8.84, 1.24, 1.61], "O58": [0.42, 10.19, 0.29], "O60": [0.54, 10.73, 3.64], "O61": [10.08, 5.7, 8.93], "O64": [4.57, 1.52, 2.86], "O67": [11.52, 1.64, 1.24], "O68": [6.65, 0.25, 0.85], "O70": [7.18, 4.46, 9.11], "O74": [9.98, 2.16, 7.55], "O75": [7.6, 10.04, 9.15], "Ta76": [7.52, 8.93, 10.67], "Ta78": [7.35, 1.83, 0.19], "Ta81": [6.76, 10.49, 7.47], "Ta82": [0.75, 2.22, 9.27], "Ta83": [7.74, 7.78, 6.32], "Ta84": [3.54, 2.99, 2.67], "Ta86": [8.29, 5.97, 9.56], "Ta87": [5.17, 0.35, 4.43], "Ta89": [10.26, 0.55, 0.34], "Ta96": [8.67, 1.27, 3.53], "Ta100": [5.06, 10.64, 1.38], "Ta101": [10.97, 8.51, 10.44], "S105": [8.66, 1.89, 6.99]}}, {"charge": "0", "unpaired_electrons": 1, "carriers": "on or beside the defect", "formation_energy_in_r2scan_ev": 7.63, "bonds_of_the_added_S": "O at 1.45, O at 1.47, O at 1.50 Å", "atoms_with_most_spin": [{"atom": "S105", "spin": 0.41}, {"atom": "O41", "spin": 0.2, "from_the_added_atom_angstrom": 1.4, "bonds": "S at 1.45, Ta at 2.30 Å"}, {"atom": "O51", "spin": 0.14, "from_the_added_atom_angstrom": 1.5, "bonds": "S at 1.47, Ta at 2.17 Å"}, {"atom": "O74", "spin": 0.1, "from_the_added_atom_angstrom": 2.6, "bonds": "Ta at 1.93, Ta at 1.99 Å"}], "unpaired_electrons_tried_in_either_method": [1], "starts": {"HSE06": 1, "r²SCAN": 15}, "largest_force_ev_per_angstrom": 0.037, "relaxed_positions_of_atoms_that_moved_over_0.15_angstrom": {"O1": [6.98, 5.56, 2.89], "O3": [10.63, 1.04, 4.07], "O5": [8.51, 10.96, 3.54], "O8": [5.61, 2.24, 10.0], "O9": [7.62, 6.3, 7.58], "O12": [8.79, 5.05, 0.38], "O16": [7.15, 3.32, 1.35], "O17": [3.58, 3.05, 0.82], "O18": [0.25, 7.22, 10.34], "O19": [8.0, 8.66, 1.79], "O26": [4.21, 1.7, 5.54], "O29": [8.86, 3.21, 3.39], "O30": [5.84, 9.33, 0.42], "O35": [10.66, 11.18, 2.01], "O38": [1.88, 2.49, 3.24], "O41": [7.59, 3.05, 6.97], "O44": [5.53, 11.09, 6.09], "O45": [9.2, 1.69, 5.84], "O46": [8.71, 1.62, 10.13], "O47": [9.14, 10.38, 0.45], "O48": [9.18, 7.86, 10.14], "O51": [7.75, 0.66, 7.47], "O52": [9.88, 5.76, 2.52], "O53": [6.91, 7.21, 10.16], "O54": [10.91, 9.17, 8.6], "O57": [8.71, 1.22, 1.73], "O60": [0.56, 10.69, 3.58], "O61": [10.08, 5.67, 8.94], "O64": [4.67, 1.53, 2.88], "O67": [11.33, 1.73, 1.48], "O68": [6.6, 0.23, 0.82], "O70": [7.15, 4.47, 9.17], "O74": [10.94, 2.15, 7.68], "O75": [7.62, 9.98, 9.15], "Ta76": [7.5, 8.92, 10.73], "Ta78": [7.27, 1.84, 0.24], "Ta80": [9.41, 9.72, 2.46], "Ta81": [6.69, 10.35, 7.51], "Ta84": [3.58, 2.96, 2.7], "Ta86": [8.3, 5.96, 9.61], "Ta89": [10.22, 0.6, 0.45], "Ta90": [0.56, 0.92, 3.07], "Ta91": [11.44, 1.29, 5.96], "Ta96": [8.72, 1.24, 3.62], "Ta100": [5.0, 10.65, 1.39], "Ta101": [10.99, 8.44, 10.45], "S105": [8.46, 1.9, 7.13]}}, {"charge": "−1", "unpaired_electrons": 0, "carriers": "on or beside the defect", "lowest_of_the_charges_tried_at_fermi_levels": "above 2.78 eV", "formation_energy_in_r2scan_ev": 8.45, "correction_included_in_hse06_ev": 0.21, "bonds_of_the_added_S": "O at 1.49, O at 1.54, O at 1.59 Å", "unpaired_electrons_tried_in_either_method": [0, 2], "starts": {"HSE06": 1, "r²SCAN": 18}, "largest_force_ev_per_angstrom": 0.021, "relaxed_positions_of_atoms_that_moved_over_0.15_angstrom": {"O3": [10.67, 1.07, 4.06], "O5": [8.63, 11.0, 3.43], "O12": [8.77, 4.84, 0.4], "O15": [10.01, 8.56, 3.84], "O23": [1.42, 1.66, 7.32], "O30": [5.86, 9.25, 0.44], "O32": [11.3, 0.99, 9.94], "O41": [7.33, 2.89, 6.73], "O45": [9.2, 1.68, 5.86], "O46": [8.77, 1.83, 10.25], "O51": [7.65, 0.57, 7.34], "O52": [9.81, 5.72, 2.55], "O53": [6.89, 7.0, 10.32], "O57": [8.76, 1.35, 1.83], "O64": [4.79, 1.47, 2.88], "O67": [11.46, 2.16, 1.68], "O68": [6.71, 0.15, 0.85], "O70": [7.18, 4.32, 9.06], "O74": [11.06, 2.24, 7.69], "O75": [7.55, 9.83, 9.19], "Ta78": [7.29, 1.84, 0.33], "Ta91": [11.44, 1.35, 6.0], "Ta100": [5.05, 10.61, 1.37], "S105": [8.37, 1.93, 7.19]}}]}